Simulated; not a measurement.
{"material": "amorphous Sc₀.₈Ta₀.₂O₁.₇ on InAs", "family": "amorphous insulators on silicon, germanium and other cubic channels", "design": {"channel": "InAs", "host": "Sc", "guest": "Ta", "share": 0.2, "nitrogen": 0}, "what": "band alignment of amorphous Sc₀.₈Ta₀.₂O₁.₇ and InAs(001), as the mean of 10 stacks", "method": "A stack is periodic, with two abrupt interfaces on InAs(001), and has no native oxide, interlayer or hydrogen. No fixed charge is added. Both of the channel's faces end in In. The insulator has just enough extra anions to take the electrons of the faces' cut bonds. The insulator was melted and quenched between the faces by the learned potential PET-MAD, with every mass set to 25 u, under restraints that keep the channel whole, its back bonds free of anions, the anions apart and the film unpolarised. Then r²SCAN relaxed it for up to about eight steps at one k-point, with the channel's inner planes held, and lined up the two sides by the potentials at their atoms. The insulator's edges are medians over 6 cells of the glass alone, which PET-MAD quenched and r²SCAN relaxed. They are from PBE0 with 1/ε∞ of exact exchange, in one snapshot of PET-MAD's zero-point and 300 K vibrations. The channel's edges are HSE06's at r²SCAN's lattice, with the valence edge raised as spin–orbit coupling raises r²SCAN's. The code is our DFT code, but for the channel's lattice and spin–orbit shift and the glass's ε∞, which are VASP's. VASP is version 6.6.1, in our patched build r9 for the channel, and our patched build r10 for the permittivity. Stacks and cells of the glass are tested by their structures, with limits of our own, and those that fail are left out of the means. A stack fails if no chain of bonds leads through its insulator, if it holds a molecule of N₂, or if it partly crystallised. A cell of the glass fails for either of the last two reasons, and also counts as partly crystallised if neighbouring cations' bond-order vectors q₆ overlap by over 0.5 on average. One with a bond between two anions is also run in r²SCAN on 2×2×2 k-points, and fails unless it has a gap of at least 0.5 eV there. Any that fail several tests are counted under only one. The method's own check against measurements was made without these tests. In 2 of the 6 cells of the glass that count, the conduction edge passes over a different number of empty levels in the snapshot than at rest, so its shift with the vibrations is partly a change of level. PET-MAD gives forces in two ways, as the gradient of its energy and by a quicker direct prediction, which needn't agree with it. The glass alone was quenched with the gradient. The stacks, and the glasses in the method's own check against measurements, were quenched with the direct forces. On average, the middles of the stacks' films are 84% as dense as the glass. The optical permittivity is from r²SCAN in VASP.", "check_against_measurements": {"summary": "This method failed its check, against internal photoemission from one group on 12 channels and photoemission from seven groups on silicon. Between channels, a change in the insulator's conduction edge over the channel's valence edge was 0.68 eV off (root mean square), where 0.5 was allowed and predicting no change gives 0.70. A change of insulator was 0.69 eV off for electrons, against 0.64, and 0.87 for holes, against 0.92. Without silica, both were about twice as far off as predicting no change. Against internal photoemission, the conduction edges of insulators other than silica lay 0.5 eV too low on silicon, on average, and 0.5 eV too high on germanium. Barriers for holes were 0.7 eV too high on average, and Al₂O₃'s and HfO₂'s on silicon 0.9 to 2.3 eV too high. Nine of the alloy channels weren't compared, SiGe among them. The channel's gap, which the barrier for electrons subtracts, is unchecked, as are the density, the permittivity and the bonds.", "properties": {}}, "caveats": ["The potential feels no long-range field, and it sets where the ions near the interface end up, and so the interface's dipole. Melting eight pairs again in r²SCAN moved their mean barriers by up to 0.7 eV, and the standard errors leave that out.", "A stack has a gap if r²SCAN gives it over 0.3 eV at its one k-point. The others are averaged in, and the mean is unsound if they are the majority.", "By our own rule, a cell is partly crystallised if its cations' strongest Bragg peak is over half a perfect crystal's. Glassy ones have 0.15 to 0.4 of it, and some lie between.", "The hybrid's gaps of these glasses can miss those of real films by about 2 eV either way. Silica's is 9.9 eV against a measured 8.9 (Afanas'ev and Stesmans, 2000)."], "percent_of_stacks_with_a_gap": 100.0, "channel_gap_ev": 0.236, "values": {"electron_barrier_ev": 3.125, "hole_barrier_ev": 2.404, "insulator_gap_ev": 5.765, "density_g_cm3": 4.777, "optical_permittivity": 4.193}, "standard_errors_of_sampling": {"electron_barrier_ev": 0.11, "hole_barrier_ev": 0.087, "insulator_gap_ev": 0.093, "density_g_cm3": 0.032, "optical_permittivity": 0.034}, "standard_deviation_between_stacks_ev": 0.251, "with_the_glass_edges_from": {"r2scan": {"electron_barrier_ev": 2.456, "hole_barrier_ev": 1.57}, "hse06": {"electron_barrier_ev": 2.915, "hole_barrier_ev": 2.237}, "dielectric_dependent_pbe0_at_rest": {"electron_barrier_ev": 3.258, "hole_barrier_ev": 2.572}}, "tests_of_the_structures": {"stacks": {"calculated": 10, "passed": 10}, "cells_of_the_glass": {"calculated": 6, "passed": 6}}, "definitions": "The barrier for holes is the channel's valence edge less the insulator's, and that for electrons is the insulator's conduction edge less the channel's. By our own rule, the glass's valence edge passes over one filled level for every 20 anions, which in oxides usually puts it 0.2 to 0.7 eV under the highest, and with nitrogen can put it further. Its conduction edge passes over up to as many empty levels that are spread over fewer than ten atoms.", "run_times": ["r²SCAN and HSE06 on the channel's crystal in our DFT code (8 atoms): 52 s on 16 vCPUs (AMD EPYC).", "melt and quench of the insulator on the channel with PET-MAD, 10 runs (262 atoms): 671 to 1,793 s each on 16 vCPUs (AMD EPYC, Intel Xeon).", "r²SCAN relaxation of the stack in our DFT code, 10 runs (262 atoms): 370 to 686 s each on 16 vCPUs (AMD EPYC, Intel Xeon).", "melt, quench and vibrations of the glass with PET-MAD, on its energy's gradient, 6 runs (108 atoms): 2,922 to 3,204 s each on 4 vCPUs (Intel Xeon).", "r²SCAN relaxation of the glass in our DFT code, 6 runs (108 atoms): 87 to 781 s each on 16 vCPUs (AMD EPYC, Intel Xeon).", "levels of the glass in our DFT code, once with HSE06 and twice with dielectric-dependent PBE0, 6 runs (108 atoms): 212 to 793 s each on 16 vCPUs (AMD EPYC, Intel Xeon)."]}